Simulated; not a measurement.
{"formula": "InSiP3", "space_group": "Pnma", "property": "point defect", "of": {"defect": "Se on P's site", "site": ["P", "4c", 0.1296, 0.25, 0.1011]}, "method": {"name": "r²SCAN supercell at one k-point, searched from several starting structures in PBEsol, corrected for its size, and set against HSE06's band edges", "program": "VASP 6.6.1, with our DFT code for the band edges and the permittivity, and pydefect 0.10.1 for the correction"}, "notes": ["Charges from +1 to −1 were calculated, in a supercell of 80 atoms whose images lie 12.2 Å apart. There, at one mean-value k-point, away from Γ, VASP relaxed twelve defect structures with PBEsol, and then, with r²SCAN, the best at each charge that the defect held. A relaxation stops, often at its first step in the second functional, once it is predicted to gain under 4 meV more in the first or 8 meV in the second, and that gain is counted. One that runs out of steps may have up to 50 meV left. The size correction (after Kumagai and Oba) uses a static permittivity of 19 to 27 by axis. Of two sites it is on the one that is lowest at a charge of +1, by 0.28 eV in PBEsol. Its other charges were started only there, and on another site its levels may differ.", "Only the nearest neighbours are listed, so longer bonds may be left out."], "caution": "The crystal's structure or ground state is in some doubt; see the notes after the results.", "structure": {"cell": {"a": 6.124, "b": 10.182, "c": 6.58}, "sites": [["In", "4a", 0, 0, 0], ["Si", "4c", 0.0005, 0.25, 0.4199], ["P", "4c", 0.1296, 0.25, 0.1011], ["P", "8d", 0.0968, 0.0665, 0.5927]], "relaxed_in": "r²SCAN", "starting_structure": "a calculated one from the Alexandria database"}, "values": {"host_band_gap_eV": 0.51, "stable_charges": [1, 0], "transition_levels": [{"charges": "+1/0", "above_valence_band_eV": 0.49, "below_conduction_band_eV": 0.01, "kind": "shallow donor"}], "formation_energy_with_fermi_level_at_valence_band_top_eV": {"+1": 0.44, "0": 0.93, "-1": 1.58}, "formation_energy_with_fermi_level_in_mid_gap_eV": 0.69, "growth_for_these_energies": {"favours_the_defect": "most", "chemical_potentials_from_elements_at_0_K_eV": {"Se": -0.7, "P": -0.08}, "in_equilibrium_with": ["the phases into which the crystal would decompose, in its place", "solid InP from the Materials Project", "solid SiP₂ from the Materials Project", "solid InSiSe₃ (structure by analogy)"]}}, "ground_state": {"method": "r²SCAN", "program": "our DFT code", "energy_above_hull_meV_per_atom": 19, "magnetic_order": "none"}, "notes_on_the_results": {"notes": ["Aligned by the mean electrostatic potential, HSE06's valence-band top lies 0.19 eV below r²SCAN's, and its conduction-band bottom 0.14 eV above r²SCAN's, whose gap is 0.18 eV with the supercell's settings. Unless it is said below, a deep level stays put while those edges move, so its depth changes by that edge's shift.", "The level (+1/0) is shallow: no deeper state of its electron was found by a search that began in PBEsol, and a hydrogen-like model with a calculated band mass of 0.41 free-electron masses binds it by roughly 0.01 eV. No negative state was found to be stable in the gap (though the crossing (+1/−1) lies only 0.07 eV inside the conduction band).", "At a charge of +1, it has 2 Si at 2.36 to 2.39 Å, where P had 2 Si at 2.24 to 2.28 Å.", "At a charge of −1 it or the atoms near it can rearrange, but the best such structure that was found misses being stable by 0.15 eV where it comes nearest: it has 1 Si at 2.27 Å, where P had 2 Si at 2.24 to 2.28 Å (of which 1 Si is now 3.65 Å away), and one Si atom has moved 1.5 Å away from the defect's site.", "These energies put the crystal 19 meV per atom above its competing phases of other formulas, which is within the functional's error, so it is taken as level with them, which narrows the chemical potentials' range or fixes them.", "At a charge of −1 the extra electrons spread widely from each of the search's usual starting structures that settled in PBEsol, whose conduction band lies too low. So four distorted starting structures were relaxed again at a k-point where that band lies 0.32 eV higher. The lowest structure that kept those electrons localised was relaxed in r²SCAN at the usual k-point, and kept them there too.", "The remaining notes are on the crystal's structure and ground state.", "In r²SCAN, a gap as narrow as this crystal's is often half the real one, or less."], "on_the_method": {"known_error": "Twenty donors' levels were 0.15 eV from measured ones on average, but the seven deeper than 0.1 eV were 0.4 off and the worst 1.4; formation energies were 0.5 eV off for Schottky and Frenkel pairs, nearly all in halides, and a like calculation of neutral oxygen vacancies was 0.8 eV off."}}, "run_times": {"this_property": ["Our DFT code, r²SCAN single point (20 atoms, 24 k-points): 14 s on 4 vCPUs (Intel Xeon).", "Our DFT code, HSE06 single point with band energies, 3 runs (20 atoms, 54 k-points): from 1.9 min (bands at 2 k-points) to 6.5 min (bands at 14 k-points) on 32 vCPUs (Intel Xeon), summing to 13 min.", "Our DFT code, r²SCAN single point with band energies (20 atoms, 75 k-points, bands at 4 k-points): 19 s on 4 vCPUs (Intel Xeon).", "Our DFT code, r²SCAN DFPT Γ-point phonons, permittivity and Born charges with their ground state (20 atoms, 90 k-points, 360-point k-mesh for the density and further k-points of its own for the field's response): 3.6 min on 16 vCPUs (Intel Xeon).", "pydefect, finite-size charge corrections, 12 runs: 2 to 3 s each on 4 vCPUs, summing to 26 s.", "Its runs, timed or not, include those on the perfect crystal, and any on an element, but not those behind its hull of competing phases."]}}